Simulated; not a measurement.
{"material": "amorphous SiO₂/largely crystalline HfO₂ with an oxide layer of 50% Bi and 50% Ca", "family": "dipole layers between amorphous silica and largely crystalline hafnia", "design": {"dopant": "Ca", "codopant": "Bi", "share": 50}, "added_cations_1e14_per_cm2": {"Bi": 3.63, "Ca": 3.63}, "method": "Learned potentials made this structure. NEP89 quenched the two films, and PET-MAD relaxed them, and then, with every mass set to 25 u, melted the middle of the stack at 5000 K, held it at 3200 K for 4.5 ps, cooled it to 1400 K in 9 ps and then to 100 K, and relaxed it. r²SCAN at 500 eV (PAW, Γ point, dipole correction) then relaxed it for up to 12 steps, towards 0.12 eV/Å. Atoms tagged 0 stayed where the potentials put them, and those tagged 2 moved as one body. The undoped stacks' and crystalline oxides' values were calculated beforehand in the DFT code, with the same PAW files. A threshold shift is the vacuum step of a blank, which is the same stack with a layer of HfO₂, less this stack's.", "check_against_measurements": "This method missed its check: for six elements, differences between mean shifts were 0.32 V off, where 0.25 was allowed and predicting no change gives 0.44. That supports a large change's direction, and not its size. The other quantities are unchecked. No measured shift was compared for Bi. No measured shift was compared for Ca.", "limits": "There is no silicon channel, gate metal or fixed charge, and the layer was put at the interface by hand. The potentials have no explicit long-range electrostatics. PET-MAD's energies favour large dipoles more than r²SCAN's do, so it probably exaggerates differences between layers. The slab's free faces can set its gap. The melt's height is fixed by an assumed volume for each oxide, which the added thickness mostly repeats.", "note": "This is one small glass. Its step scatters from glass to glass by 0.6 to 1.2 V, depending on the layer, so only the mean of many is a prediction. A state's shares are as the DFT code divides it among the atoms, and another division would give other shares.", "zero_of_the_shifts": "The blank only adds HfO₂ to HfO₂, which should shift nothing, yet its vacuum step lies 0.26 ± 0.05 V from that of the stack with no layer, for an unknown cause. So the zero of these shifts is unsure by about that much, and those from the blank were mostly more negative than the measured ones.", "threshold_shift_of_all_cells_V": {"mean": -0.897, "standard_error": 0.081, "cells": 127, "mean_from_the_stack_with_no_layer": -0.626}, "r2SCAN": {"vacuum_step_hafnia_less_silica_eV": -0.25, "slab_gap_eV": 3.478, "highest_filled_state_shares": {"O": 0.75, "Si": 0.02, "Hf": 0.01, "Ca": 0.0, "Bi": 0.21}, "lowest_empty_state_shares": {"O": 0.47, "Si": 0.05, "Hf": 0.01, "Ca": 0.01, "Bi": 0.46}, "threshold_shift_V": -1.132, "largest_force_left_eV_per_angstrom": 0.542, "dopants": {"Bi": {"effective_coordination_number": 3.79, "oxygen_bond_angstrom": 2.204, "share_of_its_oxygens_on_Si": 0.43, "share_of_its_oxygens_on_Hf": 0.5}, "Ca": {"effective_coordination_number": 5.18, "oxygen_bond_angstrom": 2.37, "share_of_its_oxygens_on_Si": 0.16, "share_of_its_oxygens_on_Hf": 0.84}}, "Si_O_Si_bridges": 44, "oxygens_on_one_Si": 8, "O_O_bonds": 0}, "structure_from_the_learned_potentials": {"cell_angstrom": [10.5, 10.5, 29.0], "elements": "O O O O O O O O Si O Si O O O Si O Si O O Si O Si O O Si Si Si O O O Si O O O Si O Si O O O Si O O O O O O O O Si Si Si Si O Si O O O O Si O O Si O Si O Si O O O Si Si Hf O O Hf Hf O O O O Hf O O O O O Hf O Hf O O O O Hf O O Hf O Hf O Hf O O O O O O Hf O O O O Hf Hf Hf O Hf O O Hf O O O Hf O Hf O O O Hf Hf O O Hf O Hf O O O Hf O Hf O O Ca O Bi O Bi O Ca O O Ca O Ca O O Bi O Bi", "tags": "001010101101101100101000000111100101010101101000101000101111001110101011212122221212212111121121211212122211222212112122112122122122112111121211111111111111111111", "positions_angstrom": [[5.346, 7.885, 5.47], [6.791, 5.822, 5.871], [8.939, 9.352, 9.189], [0.037, 2.566, 6.686], [8.651, 6.944, 10.45], [3.437, 4.273, 8.105], [8.748, 5.432, 12.687], [1.665, 0.792, 5.718], [3.979, 8.13, 11.602], [7.726, 0.884, 10.42], [1.586, 2.216, 6.48], [6.942, 4.623, 9.54], [0.61, 8.862, 11.197], [2.336, 8.826, 7.216], [8.612, 0.452, 9.146], [1.612, 2.859, 10.015], [7.77, 0.373, 6.319], [4.191, 5.452, 5.846], [6.297, 2.774, 11.351], [1.474, 7.513, 7.693], [5.03, 0.521, 10.595], [8.383, 5.905, 6.14], [7.542, 0.557, 7.914], [5.347, 9.317, 7.666], [9.937, 8.491, 5.93], [5.214, 8.133, 8.781], [2.143, 9.734, 5.855], [0.055, 0.837, 11.593], [4.82, 4.991, 11.166], [2.622, 7.232, 11.791], [10.061, 9.811, 12.022], [5.153, 6.782, 7.866], [8.458, 3.424, 8.005], [3.392, 1.699, 12.444], [2.932, 2.97, 8.92], [3.583, 9.596, 12.14], [5.375, 6.476, 6.268], [4.093, 7.329, 15.182], [8.534, 5.994, 7.765], [4.138, 8.149, 9.982], [9.028, 3.075, 6.507], [6.416, 0.472, 12.763], [9.574, 4.684, 10.085], [8.937, 9.77, 6.02], [0.435, 6.286, 11.592], [9.098, 7.178, 5.393], [3.725, 9.862, 5.414], [1.899, 6.135, 6.913], [10.138, 1.131, 9.136], [8.52, 4.809, 8.875], [8.112, 8.439, 10.231], [2.922, 4.879, 6.674], [5.168, 9.394, 6.038], [10.449, 7.977, 7.384], [4.902, 6.529, 13.98], [0.84, 8.941, 5.151], [6.59, 8.292, 9.716], [2.294, 0.476, 10.282], [8.556, 9.19, 11.658], [0.878, 1.328, 10.225], [6.382, 10.398, 5.605], [2.355, 1.893, 7.866], [1.286, 7.451, 10.86], [4.346, 2.892, 9.75], [6.374, 1.157, 11.299], [8.192, 1.866, 5.81], [3.57, 0.534, 11.345], [2.261, 3.598, 5.882], [1.557, 7.242, 9.294], [8.988, 4.465, 5.655], [9.416, 5.775, 11.294], [5.672, 3.92, 10.354], [4.014, 2.491, 23.424], [9.166, 4.2, 19.764], [2.725, 4.244, 23.794], [3.267, 8.771, 16.545], [1.349, 4.243, 22.324], [0.227, 9.494, 22.028], [8.006, 5.986, 21.833], [8.001, 9.488, 21.833], [3.893, 5.246, 13.876], [4.011, 9.491, 23.425], [8.912, 7.175, 15.839], [5.48, 5.992, 22.026], [5.165, 7.741, 23.845], [9.855, 10.467, 16.638], [2.753, 9.492, 21.841], [8.576, 1.593, 16.698], [6.373, 6.118, 14.482], [0.397, 7.118, 16.888], [1.419, 8.369, 15.584], [7.971, 7.74, 23.786], [6.792, 0.89, 20.223], [2.59, 6.899, 17.497], [1.348, 7.744, 22.326], [6.222, 6.602, 17.707], [2.72, 0.742, 23.796], [5.87, 0.469, 18.562], [6.905, 7.528, 20.19], [4.017, 5.991, 23.422], [6.96, 1.271, 15.55], [6.6, 4.243, 22.319], [1.644, 2.594, 18.028], [10.411, 7.744, 23.849], [5.167, 4.242, 23.847], [2.723, 7.744, 23.797], [4.043, 0.881, 19.491], [3.997, 4.97, 18.879], [9.259, 9.491, 23.417], [2.756, 5.995, 21.841], [0.229, 2.494, 22.028], [5.475, 9.494, 22.029], [6.506, 4.329, 20.173], [9.261, 2.492, 23.418], [5.949, 10.46, 14.629], [0.013, 3.72, 18.395], [5.163, 0.743, 23.849], [2.593, 2.262, 19.708], [7.97, 0.744, 23.782], [10.41, 0.742, 23.846], [3.072, 9.32, 19.662], [0.597, 5.604, 15.671], [7.972, 4.245, 23.795], [6.77, 2.196, 17.99], [6.592, 0.743, 22.317], [8.003, 2.5, 21.834], [5.617, 6.172, 19.625], [0.232, 5.994, 22.033], [10.414, 4.241, 23.848], [1.498, 0.685, 20.196], [1.346, 0.743, 22.324], [9.261, 5.99, 23.42], [1.457, 7.851, 20.173], [6.87, 8.809, 15.294], [6.595, 7.743, 22.316], [3.991, 7.438, 19.894], [2.387, 6.069, 19.489], [1.961, 9.51, 18.004], [9.341, 1.789, 18.72], [2.755, 2.489, 21.842], [7.761, 2.739, 19.727], [5.477, 2.494, 22.028], [7.583, 8.059, 17.203], [1.618, 4.151, 20.173], [4.575, 9.304, 18.106], [1.844, 6.435, 14.031], [1.271, 4.15, 13.5], [9.918, 4.062, 14.536], [5.057, 7.506, 12.644], [7.997, 7.398, 13.943], [9.308, 3.542, 16.805], [10.294, 10.106, 18.886], [9.38, 7.92, 18.186], [9.787, 1.876, 14.912], [9.222, 6.479, 20.02], [10.13, 9.628, 13.614], [4.341, 5.527, 16.734], [4.16, 10.219, 15.446], [0.504, 5.736, 18.453], [3.065, 3.868, 12.222], [7.403, 9.941, 17.797], [0.692, 0.27, 15.075]]}, "structure_after_r2SCAN": {"cell_angstrom": [10.5, 10.5, 29.0], "elements": "O O O O O O O O Si O Si O O O Si O Si O O Si O Si O O Si Si Si O O O Si O O O Si O Si O O O Si O O O O O O O O Si Si Si Si O Si O O O O Si O O Si O Si O Si O O O Si Si Hf O O Hf Hf O O O O Hf O O O O O Hf O Hf O O O O Hf O O Hf O Hf O Hf O O O O O O Hf O O O O Hf Hf Hf O Hf O O Hf O O O Hf O Hf O O O Hf Hf O O Hf O Hf O O O Hf O Hf O O Ca O Bi O Bi O Ca O O Ca O Ca O O Bi O Bi", "tags": "001010101101101100101000000111100101010101101000101000101111001110101011212122221212212111121121211212122211222212112122112122122122112111121211111111111111111111", "positions_angstrom": [[5.346, 7.885, 5.47], [6.791, 5.822, 5.871], [8.921, 9.358, 9.159], [0.037, 2.566, 6.686], [8.732, 6.965, 10.376], [3.437, 4.273, 8.105], [8.782, 5.522, 12.669], [1.665, 0.792, 5.718], [3.995, 8.22, 11.548], [7.799, 0.95, 10.411], [1.586, 2.216, 6.48], [6.923, 4.656, 9.48], [0.582, 8.85, 11.131], [2.336, 8.826, 7.216], [8.638, 0.462, 9.131], [1.605, 2.865, 9.992], [7.77, 0.373, 6.319], [4.191, 5.452, 5.846], [6.346, 2.851, 11.31], [1.474, 7.513, 7.693], [5.127, 0.559, 10.643], [8.383, 5.905, 6.14], [7.542, 0.557, 7.914], [5.347, 9.317, 7.666], [9.937, 8.491, 5.93], [5.214, 8.133, 8.781], [2.143, 9.734, 5.855], [0.084, 0.816, 11.562], [4.8, 5.026, 11.075], [2.647, 7.315, 11.772], [10.052, 9.794, 11.987], [5.153, 6.782, 7.866], [8.458, 3.424, 8.005], [3.452, 1.816, 12.388], [2.932, 2.97, 8.92], [3.612, 9.672, 12.127], [5.375, 6.476, 6.268], [4.155, 7.458, 14.912], [8.534, 5.994, 7.765], [4.103, 8.248, 9.927], [9.028, 3.075, 6.507], [6.582, 0.644, 12.804], [9.549, 4.664, 10.098], [8.937, 9.77, 6.02], [0.498, 6.24, 11.523], [9.098, 7.178, 5.393], [3.725, 9.862, 5.414], [1.899, 6.135, 6.913], [10.186, 1.096, 9.102], [8.52, 4.809, 8.875], [8.117, 8.431, 10.205], [2.922, 4.879, 6.674], [5.168, 9.394, 6.038], [10.449, 7.977, 7.384], [4.985, 6.595, 13.794], [0.84, 8.941, 5.151], [6.592, 8.254, 9.704], [2.358, 0.516, 10.269], [8.537, 9.196, 11.627], [0.912, 1.318, 10.204], [6.382, 10.398, 5.605], [2.355, 1.893, 7.866], [1.303, 7.455, 10.839], [4.369, 2.874, 9.706], [6.465, 1.242, 11.313], [8.192, 1.866, 5.81], [3.638, 0.614, 11.336], [2.261, 3.598, 5.882], [1.591, 7.23, 9.277], [8.988, 4.465, 5.655], [9.437, 5.806, 11.275], [5.667, 3.948, 10.303], [4.355, 2.874, 23.174], [9.507, 4.526, 19.503], [3.066, 4.627, 23.544], [3.484, 8.912, 16.384], [1.689, 4.626, 22.074], [0.567, 9.876, 21.778], [8.347, 6.369, 21.584], [8.341, 9.871, 21.583], [3.999, 5.288, 13.749], [4.351, 9.874, 23.175], [8.812, 7.376, 16.123], [5.82, 6.375, 21.776], [5.506, 8.124, 23.595], [10.251, 10.701, 16.603], [3.093, 9.874, 21.592], [8.806, 1.686, 16.604], [6.413, 6.177, 14.382], [0.366, 7.435, 16.688], [1.562, 8.658, 15.521], [8.311, 8.123, 23.536], [7.038, 1.302, 19.938], [2.924, 7.056, 17.25], [1.688, 8.127, 22.076], [6.283, 6.764, 17.482], [3.06, 1.124, 23.546], [6.191, 0.919, 18.154], [7.281, 7.849, 19.607], [4.357, 6.374, 23.172], [6.762, 1.252, 15.919], [6.94, 4.626, 22.069], [2.07, 2.988, 17.775], [10.752, 8.127, 23.599], [5.507, 4.625, 23.597], [3.063, 8.127, 23.547], [4.388, 1.256, 19.138], [4.265, 5.176, 18.76], [9.6, 9.874, 23.167], [3.097, 6.378, 21.591], [0.569, 2.876, 21.778], [5.816, 9.876, 21.779], [6.845, 4.681, 19.96], [9.602, 2.875, 23.168], [6.006, 10.558, 14.619], [0.346, 3.955, 18.152], [5.503, 1.126, 23.599], [2.991, 2.677, 19.46], [8.31, 1.127, 23.532], [10.75, 1.125, 23.596], [3.521, 9.709, 19.434], [0.328, 6.069, 15.276], [8.313, 4.628, 23.545], [7.182, 2.711, 17.771], [6.933, 1.126, 22.067], [8.344, 2.883, 21.584], [5.839, 6.392, 19.374], [0.572, 6.377, 21.783], [10.754, 4.624, 23.598], [1.885, 1.1, 19.957], [1.686, 1.126, 22.074], [9.601, 6.373, 23.17], [1.749, 8.16, 19.946], [6.877, 8.95, 15.346], [6.936, 8.126, 22.066], [4.301, 7.776, 19.625], [2.648, 6.42, 19.21], [2.359, 9.771, 17.872], [9.704, 2.086, 18.546], [3.095, 2.872, 21.592], [8.103, 3.077, 19.509], [5.817, 2.876, 21.778], [7.673, 8.378, 17.599], [1.875, 4.525, 19.932], [5.018, 9.618, 17.818], [2.0, 6.59, 14.024], [1.459, 4.162, 13.667], [9.993, 4.128, 14.363], [5.154, 7.549, 12.453], [8.062, 7.543, 14.18], [9.711, 3.645, 16.529], [10.665, 10.366, 18.843], [9.68, 8.311, 18.19], [9.602, 1.824, 14.699], [9.647, 6.733, 19.812], [10.158, 9.595, 13.571], [4.625, 5.625, 16.51], [4.161, 10.359, 15.167], [0.76, 6.01, 18.117], [3.05, 3.959, 12.167], [7.842, 10.366, 17.76], [0.813, 0.41, 14.827]]}, "run_times": ["melt and quench of 2 cells with the learned potential PET-MAD, 64 runs (162 atoms): 3,067 to 6,773 s each on 4 vCPUs (AMD EPYC, Intel Xeon).", "r²SCAN relaxation, 128 runs (162 atoms): 112 to 903 s each on 16 vCPUs (AMD EPYC, Intel Xeon).", "HSE06 single point, 4 runs (162 atoms): 463 to 796 s each on 16 vCPUs (AMD EPYC)."]}